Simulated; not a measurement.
{"title": "C(CH₃)₃* → H* + CH₂C(CH₃)₂(g), at two bonded surface atoms (In–C(CH₃)₃ and bare P) on InP(110)", "sort": "β-hydride elimination", "process": "epitaxy on InP from the vapour, or its doping, pretreatment or contamination", "equation": "C(CH₃)₃* → H* + CH₂C(CH₃)₂(g)", "surface": "InP(110): unreconstructed, and the face of cleavage rather than the usual one of growth. It is clean but for the reacting site. The site is two bonded surface atoms (In and P), of which the first bears C(CH₃)₃ and the second nothing. In the equation, * marks a group on the surface.", "series": [{"series": "β-hydride elimination, as the reaction changes (crystal: InP; face: (110); cover of the other sites: none; site: two bonded surface atoms; other atom's group: nothing)", "what_changes": "the reaction", "here": "C(CH₃)₃* → H* + CH₂C(CH₃)₂(g), at two bonded surface atoms (In–C(CH₃)₃ and bare P)"}, {"series": "β-hydride elimination, as the face changes (reaction: C(CH₃)₃* → H* + CH₂C(CH₃)₂(g); crystal: InP; cover of the other sites: none; other atom's group: nothing)", "what_changes": "the face", "here": "(110), at two bonded surface atoms (In–C(CH₃)₃ and bare P)"}, {"series": "β-hydride elimination, as the crystal changes (reaction: C(CH₃)₃* → H* + CH₂C(CH₃)₂(g); face: (110); cover of the other sites: none; site: two bonded surface atoms; other atom's group: nothing)", "what_changes": "the crystal", "here": "InP, at two bonded surface atoms (In–C(CH₃)₃ and bare P)"}], "method": {"slab": "The slab has 5 atomic layers, and was built at the bulk's r²SCAN+rVV10 lattice constants. Its lowest layer is held, as is the underside's ending of H. The top's reconstruction and cover were chosen, and weren't tested against others. For this record DFT relaxed all but the 24 held atoms of the slab's 85 (In₃₀P₃₀C₄H₂₁), in a periodic cell of 12.49 by 11.77 Å at 90° (1.47 nm²) that is 27.5 Å high.", "dft": "Plane-wave PAW DFT in our DFT code, with a cutoff of 510 eV (around which the plane waves fade out), a 2×2 mesh of k-points shifted from Γ by 0.5 and 0.5 of a step, Gaussian smearing of 0.02 eV and a dipole correction. Each gas is one molecule in a box, at the same cutoff. Structures were converged on r²SCAN+rVV10's own forces, to 0.03 eV/Å unless a doubt says otherwise, by our optimiser, in which a learned potential only chooses the next point. Each energy is then a single point with a search for lower electronic states, magnetic ones included. The values in HSE06-D3(BJ), rev-vdW-DF2 and RPBE are such single points on r²SCAN+rVV10's structures, and not those methods' own minima or saddles. RPBE has no dispersion term, so can put a state that dispersion binds, as it does a large adsorbed molecule, far too high.", "search": "Paths were searched with the potential PET-MAD (PET-MAD-S 1.6, learned from r²SCAN without spin), with D3(BJ) added. From 12 choices of reacting atoms it relaxed 290 poses with the bonds half made, tried to climb from 34 of them to saddles, and drove the bonds from 30 other starts, and found 3 paths, repeats included. The choices were of these sorts: the group's β H atom goes to the In atom that bore the alkyl; the group's β H atom goes to a surface P atom that is bonded to its site; the group's β H atom goes to a surface In atom that is two bonds from its site. 2 of the lowest paths were then tried in DFT. A path, or another reaction altogether, may exist.", "zero_point_terms": "They are harmonic, from the vibrations of 19 atoms at and around the reacting bonds, with all the others held. Each is for r²SCAN+rVV10's own states, and needn't suit a method whose value is between others.", "warnings": "The optimiser's points go through the program's interface for dynamics, which can warn of a trajectory's energy whenever the search jumps to an unrelated structure. A real change of electronic state at a given structure shows against its single point, and is then listed as a doubt."}, "known_errors": ["Too few measurements were found to check this sort of step. Against 2 barriers to ethylene's leaving from ethyl groups on Si(001), with and without Ge, with zero-point terms added and the lowest of our mechanisms for each, r²SCAN+rVV10 was off by 0.06 eV on average (3% of their mean size), and too high in 1. On the same structures the error was 0.17 eV (9%) in HSE06-D3(BJ), 0.16 eV (8%) in rev-vdW-DF2, 0.59 eV (31%) in RPBE. Both references rest on desorption peaks with an assumed prefactor, and are uncertain by about 15%.", "In 94 random steps of this kind, a second search with two to four times the tries found a path more than 0.1 eV lower, or one with no barrier, in 6, where barriers averaged 1.0 eV. Six slower ones hadn't ended, and neither search can find a mechanism that wasn't among its routes.", "On our structures, mostly of non-metals, VASP's single points repeated 133 of r²SCAN+rVV10's barriers to 0.008 eV on average (1% of their mean size), and 159 reaction energies to 0.012 eV (1%). A finer k-mesh moved such values by under 0.01 eV on average (under 1%), and by 0.17 eV at most.", "Energies are electronic ones, extrapolated to no smearing, with no zero-point, thermal or entropy terms and no spin–orbit coupling. They hold for this slab and coverage, and the slab's size wasn't varied for this case."], "reacting_bonds": {"where_the_product's_search_began": "the group's β H atom goes to a surface P atom that is bonded to its site", "bonds_to_form": ["H85–P4"], "bonds_to_break": ["C82–H85"], "bonds_free_to_break_or_stay": ["In8–C82", "In8–C73"]}, "outcome": "No path for this step was found, so the barrier is unknown. One search ended thus: “The path has a hump, at which no saddle was found.” The surface after the step is the product that the potential put first, relaxed by DFT. The lowest product found is another.", "values": [{"quantity": "barrier", "definition": "No path was found.", "eV": null}, {"quantity": "reaction energy", "definition": "The energy of the products apart less that of the surface before the step. It's negative where the step releases energy.", "eV": {"r²SCAN+rVV10": 1.11, "HSE06-D3(BJ)": 1.14, "rev-vdW-DF2": 0.81, "RPBE": 0.16}, "agreement": "The slab's 3 methods with dispersion agree on the sign, and span 0.33 eV, or 30% of r²SCAN+rVV10's value. RPBE, without dispersion, has the same sign as r²SCAN+rVV10.", "zero_point_term_to_add_eV": {"r²SCAN+rVV10": -0.1}}, {"quantity": "reaction energy to the lowest product found", "definition": "The same equation's energy, to the lowest product found, which DFT relaxed from a like state that this or another case had reached on the same face. This case's series take this value. In it P4 is bonded to H85, In7, In16 and In8; In8 is bonded to P5, P20 and P4; H85 is bonded to P4.", "eV": {"r²SCAN+rVV10": 0.73, "HSE06-D3(BJ)": 0.76, "rev-vdW-DF2": 0.47, "RPBE": -0.25}, "agreement": "The slab's 3 methods with dispersion agree on the sign, and span 0.29 eV, or 40% of r²SCAN+rVV10's value. RPBE, without dispersion, has the opposite sign to r²SCAN+rVV10."}], "states": {"about": "All of these are r²SCAN+rVV10's, unless a key names another method. An atom's number is its place in the cell, and a bonded neighbour is any atom within about 1.3 times the sum of the covalent radii, which at a saddle can be a mere contact. Energies count from the surface before the step, with any arriving gas far away. Stiff vibrations are the harmonic ones above 1300 cm⁻¹, of the atoms around the reacting bonds alone. Atoms' moments are Hirshfeld's. A slab's gap and edges are those of the whole thin slab at its k-points, surface states and underside included, so they aren't the material's own. Those points omit Γ, so they can overstate even the slab's gap, and serve only to compare states. Where a molecule has no bound empty level, its LUMO is a state of its box. The dipole is the whole cell's, and is positive where its positive end is on top.", "in_order": [{"state": "the surface before the step", "is": "a minimum", "energy_eV": 0.0, "lengths_Å": {"H85–P4": 5.03, "C82–H85": 1.09, "In8–C82": 3.2, "In8–C73": 2.68}, "bonded_neighbours_Å": {"P4": "In7 2.50, In8 2.53, In16 2.54", "In8": "P4 2.53, P5 2.54, P20 2.56, C73 2.68", "C73": "C82 1.49, C74 1.49, C78 1.49, In8 2.68", "C82": "H85 1.09, H84 1.09, H83 1.10, C73 1.49", "H85": "C82 1.09"}, "bader_charges_e": {"P4": -0.84, "In8": 0.92, "C73": -0.1, "C82": 0.01, "H85": 0.02}, "moments_muB": {"cell": 1.0, "C73": 0.46}, "gap_eV": {"r²SCAN+rVV10": 1.32, "HSE06-D3(BJ)": 1.72}, "band_edges_from_the_vacuum_eV": {"r²SCAN+rVV10": {"highest_filled": -5.06, "lowest_empty": -3.74}, "HSE06-D3(BJ)": {"highest_filled": -5.29, "lowest_empty": -3.57}}, "dipole_e_Å": 0.41}, {"state": "the surface after the step", "is": "a minimum", "lengths_Å": {"H85–P4": 1.43}, "stiff_vibrations_per_cm": [2329], "bonded_neighbours_Å": {"P4": "H85 1.43, In8 2.53, In16 2.58, In7 2.76", "In8": "P5 2.46, P20 2.50, P4 2.53", "H85": "P4 1.43"}, "bader_charges_e": {"P4": -0.17, "In8": 0.88, "H85": -0.51}, "moments_muB": {"cell": 1.0, "In7": 0.5, "P6": 0.14}, "gap_eV": {"r²SCAN+rVV10": 0.86, "HSE06-D3(BJ)": 1.12}, "band_edges_from_the_vacuum_eV": {"r²SCAN+rVV10": {"highest_filled": -4.73, "lowest_empty": -3.87}, "HSE06-D3(BJ)": {"highest_filled": -4.8, "lowest_empty": -3.68}}, "dipole_e_Å": 0.05}, {"state": "the leaving gas", "is": "a molecule of C₄H₈", "bonded_neighbours_Å": {"C73": "C82 1.33, C74 1.50, C78 1.50", "C82": "H83 1.08, H84 1.08, C73 1.33"}, "bader_charges_e": {"C73": -0.01, "C82": -0.05}, "homo_lumo_gap_eV": {"r²SCAN+rVV10": 5.79, "HSE06-D3(BJ)": 6.19}}]}, "structures": {"about": "Positions in Å of the reacting groups and the atoms that hold them, with the vacuum along +z. The slab is periodic in its plane, so two bonded atoms may be printed a cell apart. The minima and saddles are r²SCAN+rVV10's.", "the surface before the step": "P4 2.02 4.04 15.93; P5 6.24 4.11 15.97; In7 -0.02 5.35 15.31; In8 4.11 5.41 15.56; In16 2.08 2.86 13.69; P20 4.16 7.23 13.76; C73 3.82 6.40 18.04; C74 2.39 6.81 18.15; H75 2.26 7.36 19.10; H76 2.09 7.49 17.36; H77 1.72 5.95 18.18; C78 4.24 5.21 18.85; H79 4.15 5.48 19.92; H80 3.58 4.35 18.68; H81 5.27 4.92 18.66; C82 4.81 7.50 17.88; H83 4.92 8.04 18.84; H84 5.81 7.15 17.61; H85 4.48 8.25 17.16", "the surface after the step": "P4 2.03 4.56 15.53; P5 6.29 4.08 16.01; In7 -0.33 5.93 15.96; In8 4.38 5.46 15.30; In16 2.09 2.80 13.65; P20 4.18 7.32 13.63; H85 1.81 5.45 14.44"}, "run_times": ["relaxations with the learned potential PET-MAD and D3(BJ) (85 atoms): 39 s on 8 vCPUs (AMD EPYC).", "search for the step's paths with the learned potential PET-MAD and D3(BJ), 2 runs (85 atoms): 1,352 to 3,743 s each on 16 vCPUs (AMD EPYC).", "r²SCAN+rVV10 relaxation in our DFT code, with the learned potential PET-MAD choosing the steps, 3 runs (73 to 85 atoms): 423 to 541 s each on 16 vCPUs (AMD EPYC, AMD EPYC 9755).", "r²SCAN+rVV10 single point in our DFT code, with a search for lower electronic states, 3 runs (73 to 85 atoms): 230 to 338 s each on 16 vCPUs (AMD EPYC 9755, Intel Xeon).", "r²SCAN+rVV10 search for saddles and their ends in our DFT code, with the learned potential PET-MAD choosing the steps, 2 runs (85 atoms): 4,021 to 21,235 s each on 16 vCPUs (AMD EPYC).", "search for the lowest product with the learned potential PET-MAD and D3(BJ) (85 atoms): 180 s on 16 vCPUs (AMD EPYC).", "r²SCAN+rVV10 relaxation of a molecule in our DFT code, with the learned potential PET-MAD choosing the steps (12 atoms): 29 s on 8 vCPUs (AMD EPYC).", "r²SCAN+rVV10 single point of a molecule in our DFT code, with a search for lower electronic states (12 atoms): 48 s on 8 vCPUs (AMD EPYC).", "rev-vdW-DF2 single point in our DFT code, with a search for lower electronic states, 3 runs (73 to 85 atoms): 151 to 268 s each on 16 vCPUs (AMD EPYC, AMD EPYC 9755, Intel Xeon).", "RPBE single point in our DFT code, with a search for lower electronic states, 3 runs (73 to 85 atoms): 134 to 220 s each on 16 vCPUs (AMD EPYC, Intel Xeon).", "HSE06-D3(BJ) single point in our DFT code, with a search for lower electronic states, 3 runs (73 to 85 atoms): 21 to 26 s each on one H100.", "rev-vdW-DF2 single point of a molecule in our DFT code, with a search for lower electronic states (12 atoms): 16 s on 8 vCPUs (AMD EPYC).", "RPBE single point of a molecule in our DFT code, with a search for lower electronic states (12 atoms): 8 s on 8 vCPUs (AMD EPYC).", "HSE06-D3(BJ) single point of a molecule in our DFT code, with a search for lower electronic states (12 atoms): 18 s on 8 vCPUs (AMD EPYC).", "r²SCAN+rVV10 force constants by finite differences in our DFT code, 2 runs (73 to 85 atoms): 1,302 to 2,912 s each on 16 vCPUs (AMD EPYC).", "r²SCAN+rVV10 force constants by finite differences in our DFT code (12 atoms): 206 s on 8 vCPUs (AMD EPYC)."]}